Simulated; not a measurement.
{"formula": "CsInUBr6", "space_group": "P-31c", "property": "electric field gradients and quadrupole couplings", "method": {"name": "r²SCAN+U (U = 1 eV on uranium)", "program": "dft", "known_error": "In our tests on 74 crystals, none a known magnet or with a U, 83 quadrupole couplings lay typically 10% from the measured ones, but small ones can be far off, and in four salts with nearly degenerate d orbitals Fe's Mössbauer splittings were mostly 1.6 to 3 times too large."}, "notes": ["The gradients are for atoms at rest. Vzz is the tensor's principal value of largest size. A coupling is the size of eQVzz/h, for the isotope's tabulated quadrupole moment Q (Stone, IAEA, INDC(NDS)-0833, 2021).", "Spin–orbit coupling is left out, which can move the gradients at and beside In and U. In our tests it moved some heavy elements' by next to nothing, and Bi's in Bi₂Se₃ by over half.", "The gradients are those of the magnetic state, whose order, uneven filling of the orbitals or slight distortion can give a site a gradient or an asymmetry that the structure's symmetry forbids. Where it makes a site's atoms differ, the largest is given. An NQR line leaves out the hyperfine field of that order, which would split it.", "The remaining notes are on the crystal's structure and ground state.", "The ground state's moments on uranium are the spins alone, without the orbital moments that spin–orbit coupling brings. The real moments on uranium, and their order, may be quite different, or they may vanish.", "In our tests on UO₂, CeO₂ and CeF₃, the gap in r²SCAN+U was about 1 to 3 eV too narrow (against the measured gaps in Chen and Kaltsoyannis, J. Phys. Chem. C 126, 11426, 2022; Lukens et al., Chemical Science, 2023; and Itoh et al., Journal of Luminescence, 2009).", "With spin–orbit coupling a gap in r²SCAN+U is usually too narrow, so it needn't be nearer the real one than the gap without.", "r²SCAN+U can choose the wrong magnetic order, or give one to a crystal that really has none."], "caution": "The crystal's structure or ground state is in some doubt; see the notes after the results.", "values": {"sites": {"Cs": {"Vzz_1e21_V_per_m2": 0.84, "asymmetry": 0.0, "isotope": "133Cs", "quadrupole_coupling_size_MHz": 0.07, "highest_NQR_line_MHz": 0.015}, "In": {"Vzz_1e21_V_per_m2": 1.47, "asymmetry": 0.0, "isotope": "115In", "quadrupole_coupling_size_MHz": 27.4, "highest_NQR_line_MHz": 4.57}, "U": {"Vzz_1e21_V_per_m2": null}, "Br": {"Vzz_1e21_V_per_m2": 8.52, "asymmetry": 0.74, "Vzz_axis": "at 14° to its shortest bond (to U)", "isotope": "79Br", "quadrupole_coupling_size_MHz": 63.6, "highest_NQR_line_MHz": 34.6}}}, "structure": {"cell": {"a": 8.125, "c": 14.422}, "sites": [["Cs", "2b", 0, 0, 0], ["In", "2c", "1/3", "2/3", 0.25], ["U", "2d", "2/3", "1/3", 0.25], ["Br", "12i", 0.0434, 0.397, 0.6373]], "relaxed_in": "r²SCAN+U (U = 1 eV on uranium)", "starting_structure": "a calculated one from the Alexandria database"}, "ground_state": {"method": "r²SCAN+U", "program": "dft", "energy_above_hull_meV_per_atom": 67, "magnetic_order": "ferromagnetic", "kind_of_order_is_decided_in_this_method": false}, "notes_on_the_results": {"notes": ["In 10²¹ V/m², Vzz comes out as +7.65 (asymmetry 0.00) at U. That isn't given as a value, since the f shell may be partly filled, and this calculation can't be relied on for which of its orbitals are filled.", "By Löwdin's projections, Br's p orbital along the axis of Vzz holds 1.70 electrons, and the two across it 1.81 each on average. These counts move charge from anions to cations, so they compare only between sites with like neighbours, and to about 0.03 electron. In our tests an imbalance of under 0.2 electron followed the gradient poorly.", "The remaining notes are on the crystal's structure and ground state.", "The magnetic order is undecided, since the lowest states are too close to rank with confidence. The spins lie 8.1 Å or more apart and hardly couple, so they would be paramagnetic at all but the lowest temperatures.", "The electrons with a U may settle in several states, and this is the lowest that a search found in this cell."]}, "run_times": {"this_property": ["r²SCAN+U single point with electric field gradients (18 atoms, 75 k-points, spin-polarised): 35 s on 16 vCPUs (Intel Xeon).", "r²SCAN+U single point (18 atoms, 75 k-points, spin-polarised): 25 s on 16 vCPUs (AMD EPYC).", "Together these used 16 vCPU-minutes."]}}